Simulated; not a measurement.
{"material": "I4/mmm TiGa₃(001) on Fm-3m NdSe(100)", "family": "joints between two conductors", "design": {"substrate": "NdSe", "film": "TiGa3", "fit": 1}, "method": "One abrupt interface between two stoichiometric slabs in vacuum, at 0 K, with the film strained to the substrate. Indices are on the axes of each space group's standard setting. Each crystal was relaxed beforehand in r²SCAN+rVV10 in VASP. The learned potential PET-MAD ranked its faces and endings, and with D3 chose the arrangement, and but for magnetic metals and some other magnets set the film's thinning and inner displacements and each slab's far face, which DFT holds as they are. r²SCAN+rVV10 in our DFT code (PAW, 480 eV, dipole correction) relaxed up to 6 Å on each side of the interface, and the same atoms of each slab alone, for up to three pairs of endings. The values are those of the pair with the highest work of separation less the cost of its two cuts, which is the potential's less what the bare slabs gain in DFT.", "check_against_measurements": {"summary": "The works were compared with published values for 30 pairs. The 6 pairs of solid elements, whose values rest on estimated surface energies, were 0.27 J/m² off (root mean square), but the 24 of a metal on a carbide, nitride or boride, mostly measured as liquid drops and then raised by 28% (the median by which the solid metals' calculated surface energies exceed their liquids' measured surface tensions), were 1.3 J/m² too high on average, and their differences hardly beat predicting none (1.15 against 1.26 J/m²). The work functions of 41 faces, nearly all of elements, were 0.31 eV off, and 0.11 eV too low on average. Works between other compounds, and the distance, are unchecked. About a fifth of the library was added after this comparison: most of its magnets, ordered alloys and semimetals, every crystal of over 24 atoms, and those with Pr, Nd or a noble gas.", "properties": {"work of separation": {"bar": "missed, with an error in a change of 1.18 J/m², against a bar of 0.45 and 1.44 for predicting no change", "least_change_taken_as_resolved": "1.45 J/m²"}, "contact potential": {"bar": "missed, with an error in a change of 0.41 eV, against a bar of 0.30 and 0.82 for predicting no change", "least_change_taken_as_resolved": "0.45 eV"}}}, "warnings": ["The 4f electrons of Nd are held in the core, as for a trivalent atom, by pslibrary's PAW files with an added f projector that was set by agreement with VASP.", "Nothing tests how far the two crystals would react in time, or whether this interface could be grown. Other faces, endings or oxygen contents can give very different values."], "substrate": {"formula": "NdSe", "space_group": "Fm-3m", "lattice_lengths_A": [5.956, 5.956, 5.956], "face": "(100)", "cells_in_the_ending": 1, "outer_planes_before_relaxing": "NdSe, NdSe at 3.0 Å", "on_the_relaxed_bare_face": "each element's outermost atom lies at a depth of 0.0 Å for Se and 0.4 Å for Nd", "bare_work_function_eV": 2.63}, "film": {"formula": "TiGa3", "space_group": "I4/mmm", "lattice_lengths_A": [3.751, 3.751, 8.709], "face": "(001)", "cells_in_the_ending": 1, "outer_planes_before_relaxing": "Ga₂, TiGa at 2.2 Å", "on_the_relaxed_bare_face": "each element's outermost atom lies at a depth of 0.0 Å for Ga and 2.2 Å for Ti", "note": "The lattice lengths are the unstrained crystal's, and the bare levels the strained film's.", "bare_work_function_eV": 4.62}, "fit": "5 cells of TiGa₃(001) on 4 of NdSe(100), with [2-10] along [011], in 71.0 Å² and 92 atoms; the film is strained by +0.4% and +0.4% in the plane and −0.1% along its normal", "values": {"work_of_separation_J_per_m2": 1.66, "shortest_distance_across_A": 2.97, "contact_potential_eV": 1.99}, "standard_errors": {"work_of_separation_J_per_m2": 0.08, "contact_potential_eV": 0.15, "shortest_distance_across_A": 0.06}, "definitions": {"work_of_separation_J_per_m2": "The energy to part the interface into two relaxed slabs, with the film still strained.", "shortest_distance_across_A": "The shortest distance between an atom of the substrate and one of the film.", "contact_potential_eV": "The film's work function less the substrate's, on the bare faces that join.", "standard_errors": "Rough allowances for tied endings, a field in a slab, charge in r²SCAN's bands or a semimetal's gap on the k-mesh. They aren't statistical, and leave out the method's own error."}, "search": ["the learned potential PET-MAD, with D3's dispersion, relaxed 32 placings of 2 pairs of endings, and has a work of separation of 1.68 J/m² for this one", "NdSe ends, before relaxing and in one cell of its face, in NdSe, NdSe at 3.0 Å", "TiGa₃ ends, before relaxing and in one cell of its face, in Ga₂, TiGa at 2.2 Å", "the potential has no spin, and was given La in place of Nd"], "other_endings": ["in the same DFT with TiGa₃ ending in TiGa, Ga₂ at 2.2 Å, which ranks 0.14 J/m² behind: contact potential +1.69 eV and work of separation 1.49 J/m², with a bare work function of 4.32 eV for TiGa₃ and Ti–Nd nearest across (its joined cell's furthest atom, of Ti, moved 0.28 Å)", "another pair of endings ties with the first, in this ranking or in the potential's alone, so its values could have come first"], "bonding": "shortest distance across 2.97 Å (Ga–Nd, the film's atom first); contacts within 1.17 times their covalent radii and 0.7 Å of both atoms' shortest: Ga–Nd 14.1 per nm² at 2.97–3.21 Å", "structure": {"cell_A": [[8.423, 0.0, 0.0], [0.0, 8.423, 0.0], [0.0, 0.0, 38.4]], "symbols": "Nd Se Nd Se Nd Se Nd Se Nd Se Nd Se Nd Se Nd Se Nd Se Nd Se Nd Se Nd Se Nd Se Nd Se Nd Se Nd Se Ti Ga Ga Ga Ti Ga Ga Ga Ti Ga Ga Ga Ti Ga Ga Ga Ti Ga Ga Ga Ti Ga Ga Ga Ti Ga Ga Ga Ti Ga Ga Ga Ti Ga Ga Ga Ti Ga Ga Ga Ti Ga Ga Ga Ti Ga Ga Ga Ti Ga Ga Ga Ti Ga Ga Ga Ti Ga Ga Ga", "substrate_atoms": 32, "positions_from_the_learned_potential_A": [[2.1, 2.11, 7.74], [8.42, 0.01, 7.42], [8.42, 0.0, 10.61], [2.11, 2.11, 10.65], [2.11, 2.1, 13.65], [8.42, 0.0, 13.78], [8.42, 0.0, 17.29], [2.12, 2.1, 16.6], [2.1, 6.32, 7.74], [8.42, 4.22, 7.42], [8.42, 4.21, 10.61], [2.11, 6.32, 10.65], [2.11, 6.32, 13.65], [8.42, 4.21, 13.76], [8.41, 4.21, 17.29], [2.1, 6.33, 16.6], [6.32, 2.11, 7.74], [4.21, 0.01, 7.42], [4.21, 0.0, 10.61], [6.32, 2.11, 10.65], [6.31, 2.1, 13.65], [4.21, 8.42, 13.75], [4.2, 8.42, 17.47], [6.3, 2.08, 16.6], [6.32, 6.32, 7.74], [4.21, 4.22, 7.42], [4.21, 4.21, 10.61], [6.32, 6.32, 10.65], [6.31, 6.32, 13.65], [4.21, 4.21, 13.78], [4.21, 4.22, 17.29], [6.3, 6.33, 16.6], [0.81, 6.71, 30.8], [8.39, 4.18, 30.98], [1.65, 5.03, 28.75], [7.55, 5.87, 28.75], [8.38, 4.19, 26.52], [0.8, 6.72, 26.6], [7.55, 5.86, 24.37], [1.64, 5.02, 24.37], [0.84, 6.69, 22.26], [8.38, 4.19, 22.03], [1.7, 4.97, 19.96], [7.61, 5.93, 19.94], [2.49, 3.34, 30.8], [1.65, 0.81, 30.98], [3.34, 1.66, 28.75], [0.81, 2.5, 28.75], [1.64, 0.82, 26.52], [2.49, 3.35, 26.6], [0.79, 2.51, 24.37], [3.33, 1.66, 24.39], [2.46, 3.31, 22.26], [1.65, 0.82, 22.24], [3.34, 1.7, 20.07], [0.74, 2.45, 19.96], [5.86, 5.02, 30.8], [5.02, 2.49, 30.98], [6.7, 3.35, 28.75], [4.18, 4.19, 28.75], [5.01, 2.5, 26.52], [5.86, 5.03, 26.6], [4.17, 4.19, 24.39], [6.71, 3.36, 24.37], [5.88, 5.06, 22.26], [5.01, 2.5, 22.25], [6.65, 3.41, 19.94], [4.17, 4.19, 20.3], [7.55, 1.66, 30.8], [6.7, 7.55, 30.98], [8.39, 8.4, 28.75], [5.86, 0.82, 28.75], [6.7, 7.56, 26.52], [7.54, 1.66, 26.6], [5.86, 0.82, 24.39], [8.39, 8.4, 24.39], [7.51, 1.69, 22.26], [6.7, 7.56, 22.24], [8.39, 8.4, 20.3], [5.9, 0.82, 20.07], [4.18, 8.39, 30.8], [3.33, 5.86, 30.98], [5.02, 6.72, 28.75], [2.49, 7.56, 28.75], [3.33, 5.87, 26.52], [4.17, 8.4, 26.6], [2.49, 7.56, 24.4], [5.02, 6.71, 24.39], [4.18, 8.4, 22.27], [3.33, 5.87, 22.24], [5.01, 6.68, 20.07], [2.46, 7.57, 20.06]], "relaxed_positions_A": [[2.1, 2.11, 7.74], [8.42, 0.01, 7.42], [8.42, 0.0, 10.61], [2.11, 2.11, 10.65], [2.11, 2.11, 13.55], [8.42, 0.0, 13.75], [8.43, 0.0, 17.1], [2.13, 2.1, 16.49], [2.1, 6.32, 7.74], [8.42, 4.22, 7.42], [8.42, 4.21, 10.61], [2.11, 6.32, 10.65], [2.1, 6.32, 13.55], [8.42, 4.21, 13.74], [8.41, 4.2, 17.18], [2.11, 6.33, 16.49], [6.32, 2.11, 7.74], [4.21, 0.01, 7.42], [4.21, 0.0, 10.61], [6.32, 2.11, 10.65], [6.31, 2.1, 13.55], [4.21, 8.42, 13.71], [4.2, 8.41, 17.4], [6.3, 2.08, 16.48], [6.32, 6.32, 7.74], [4.21, 4.22, 7.42], [4.21, 4.21, 10.61], [6.32, 6.32, 10.65], [6.31, 6.32, 13.54], [4.21, 4.21, 13.75], [4.22, 4.22, 17.1], [6.3, 6.34, 16.48], [0.81, 6.71, 30.66], [8.39, 4.17, 30.84], [1.65, 5.03, 28.61], [7.54, 5.87, 28.61], [8.38, 4.19, 26.38], [0.8, 6.71, 26.46], [7.55, 5.86, 24.22], [1.64, 5.02, 24.22], [0.84, 6.69, 22.08], [8.38, 4.19, 21.87], [1.7, 4.94, 19.77], [7.63, 5.92, 19.77], [2.49, 3.34, 30.66], [1.65, 0.8, 30.84], [3.33, 1.66, 28.61], [0.81, 2.5, 28.61], [1.64, 0.82, 26.38], [2.49, 3.34, 26.46], [0.8, 2.51, 24.22], [3.33, 1.66, 24.23], [2.46, 3.31, 22.08], [1.63, 0.81, 22.01], [3.31, 1.7, 19.91], [0.71, 2.45, 19.76], [5.86, 5.02, 30.66], [5.02, 2.49, 30.84], [6.7, 3.34, 28.61], [4.18, 4.18, 28.61], [5.01, 2.5, 26.38], [5.86, 5.03, 26.46], [4.17, 4.19, 24.24], [6.71, 3.35, 24.22], [5.88, 5.07, 22.07], [5.01, 2.52, 22.02], [6.64, 3.44, 19.76], [4.17, 4.18, 20.07], [7.55, 1.65, 30.66], [6.7, 7.54, 30.84], [8.39, 8.4, 28.61], [5.86, 0.81, 28.61], [6.7, 7.55, 26.38], [7.54, 1.66, 26.46], [5.86, 0.82, 24.23], [8.38, 8.4, 24.24], [7.5, 1.68, 22.07], [6.72, 7.56, 22.01], [8.39, 8.4, 20.07], [5.9, 0.84, 19.9], [4.18, 8.39, 30.66], [3.33, 5.86, 30.84], [5.02, 6.71, 28.61], [2.49, 7.55, 28.61], [3.33, 5.87, 26.38], [4.17, 8.4, 26.46], [2.49, 7.55, 24.23], [5.01, 6.71, 24.23], [4.17, 8.4, 22.09], [3.33, 5.85, 22.01], [5.03, 6.67, 19.89], [2.45, 7.54, 19.89]], "largest_force_eV_per_A": 0.047}, "run_times": ["structure search with the learned potential PET-MAD and D3 (92 atoms): 129 s on 16 vCPUs (Intel Xeon).", "r²SCAN+rVV10 relaxation of a slab in our DFT code, 5 runs (32 to 92 atoms): 23 to 270 s each on 16 vCPUs (AMD EPYC, Intel Xeon).", "r²SCAN+rVV10 single point of a slab in our DFT code, 5 runs (32 to 92 atoms): 22 to 447 s each on 16 vCPUs (AMD EPYC, Intel Xeon)."]}